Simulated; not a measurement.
{"formula": "Ca2CuO3", "space_group": "Immm", "property": "relaxed structure and formation energy", "method": {"name": "r²SCAN", "program": "dft", "known_error": "On oxides and halides in our tests, it missed measured formation enthalpies by 0.07 eV per atom and volumes by 1% on average. Its competing phases and elements may have used one too. Put on one zero, their energies agreed within 0.13 meV per atom in nine of ten, but about one magnetic run in fifty ended in another state."}, "notes": ["A learned potential took the relaxation's first steps, and DFT finished it. No distortion of lower symmetry was looked for, except any that an order of spins or orbitals brings, so the crystal may be unstable against one.", "The hull is built from a list of measured and predicted phases of these elements, in the same method. Most of those were relaxed by a learned potential and then loosely by DFT, which in a few left the potential's cell as it was.", "In our tests the cohesive energies of 22 transition metals missed by 0.4 eV per atom on average, and a compound carries its elements' errors in proportion.", "A label such as O1 counts that element's sites, in the structure's order.", "The formation energy is relative to fcc Ca, fcc Cu and O₂ molecules.", "Our list of phases has no other structure of this formula, so none was compared.", "Its gap is called direct or indirect in the zone of the magnetic cell, which is twice as large as the crystal's primitive cell and folds its bands.", "r²SCAN can choose the wrong magnetic order, or give one to a crystal that really has none."], "caution": "Some of these results are doubtful; see the notes after them.", "structure": {"cell": {"a": 3.248, "b": 3.774, "c": 12.142}, "sites": [["Ca", "4i", 0, 0, 0.3504], ["Cu", "2a", 0, 0, 0], ["O", "2d", 0.5, 0, 0.5], ["O", "4i", 0, 0, 0.1604]], "relaxed_in": "r²SCAN", "before_relaxation": {"source": "a measured one from the Crystallography Open Database", "space_group": "Immm", "cell": {"a": 3.259, "b": 3.779, "c": 12.239}, "sites": [["Ca", "4i", 0, 0, 0.35], ["Cu", "2a", 0, 0, 0], ["O", "2d", 0.5, 0, 0.5], ["O", "4i", 0, 0, 0.16]]}}, "values": {"formation_energy_eV_per_atom": -2.419, "energy_above_hull_meV_per_atom": 0, "cohesive_energy_eV_per_atom": 5.18, "band_gap_eV": 1.14, "gap_is_direct": false, "least_direct_gap_eV": 1.35, "density_g_per_cm3": 4.28, "volume_Å3_per_atom": 12.4, "magnetic_order": "antiferromagnetic", "kind_of_order_is_decided_in_this_method": true, "net_moment_μB_per_formula_unit": 0.0, "dimensions_of_bonding": 3, "is_polar": false, "nearest_neighbours_Å": {"Cu–O": 1.89, "Ca–O": 2.31}, "neighbours": {"Ca": "7 O (1 at 2.31, 2 at 2.44 and 4 at 2.49 Å)", "Cu": "4 O (2 at 1.89 and 2 at 1.95 Å) [CuO₄ square]", "O1": "2 Cu at 1.89 Å (180° apart) and 4 Ca at 2.44 Å", "O2": "1 Cu at 1.95 Å and 5 Ca (1 at 2.31 and 4 at 2.49 Å)"}, "shortest_distances_of_other_pairs_Å": {"Ca–Cu": 3.08, "Ca–Ca": 3.25, "Cu–Cu": 3.25}, "lowest_mixture_of_other_formulas": [{"formula": "Ca3Cu2O5", "space_group": "Immm", "share_of_atoms": 0.833, "formation_energy_eV_per_atom": -2.251, "structure_is_from": "OQMD"}, {"formula": "CaO", "space_group": "Fm-3m", "share_of_atoms": 0.167, "formation_energy_eV_per_atom": -3.219, "structure_is_from": "the Materials Project"}], "energy_above_that_mixture_meV_per_atom": -7}, "measured": ["Measured at an unlisted temperature: a = 3.259 Å, b = 3.779 Å and c = 12.239 Å (Teske and Müller-Buschbaum, Zeitschrift für anorganische und allgemeine Chemie, 1971; COD 2002257). The relaxed volume is 1.3% smaller. In the measured cell, the relaxed fractional coordinates put every atom within 0.01 Å of its measured place.", "The measured magnetic order is antiferromagnetic, by muon spin relaxation, on a single crystal, at low temperature (Kojima et al., arXiv:cond-mat/9701091, 1997).", "The measured Néel temperature is about 11 K, by muon spin relaxation (quoted by Kojima et al., arXiv:cond-mat/9701091, 1997).", "Another published value of the Néel temperature is 9 K (quoted by Janson et al., arXiv:0907.4874, 2009).", "A real order can be non-collinear, or repeat over a longer distance than any of the few arrangements that are calculated.", "Measured: band gap 1.7 eV (electron spectroscopy).", "Measured: density 4.21 g/cm³ (single crystal, X-ray density).", "Measured: density 4.28 g/cm³ (single crystal, directly measured density).", "Measured: volume 12.56 Å³/atom (diffraction)."], "notes_on_the_results": {"notes": ["Through its 7 O, Ca shares faces with 2 Ca, edges with 7 Ca and 4 Cu, and corners with 6 Ca and 1 Cu. Through its 4 O, Cu shares edges with 8 Ca, and corners with 2 Ca and 2 Cu (Cu–O–Cu 180°).", "The relaxed crystal is itself among the listed phases, one from the Materials Project, and the Materials Project or the COD lists a sample in its space group.", "Without a U, the gap in r²SCAN of a compound with moments on an open d shell can be several times too narrow."]}, "run_times": {"relaxation_and_ground_state": ["r²SCAN single point, 12 runs: from 4 s (6 atoms, 144 k-points, spin-polarised) to 59 s (12 atoms, 288 k-points, spin-polarised) on 4 vCPUs, summing to 2.6 min.", "r²SCAN single point, 4 runs (spin-polarised, light settings): from 7 s (12 atoms, 240 k-points) to 20 s (24 atoms, 140 k-points) on 16 vCPUs, summing to 51 s.", "r²SCAN relaxation, 6 runs: from 12 s (12 atoms, 60 k-points, spin-polarised, 6 steps) to 36 s (6 atoms, 480 k-points, spin-polarised, 6 steps) on 4 vCPUs, summing to 2.1 min.", "r²SCAN single point with band energies, 2 runs (12 atoms, 288 k-points, spin-polarised): 40 s (bands at 54 k-points) and 70 s (bands at 151 k-points) on 4 vCPUs (Intel Xeon).", "Together these used 40 vCPU-minutes."]}}